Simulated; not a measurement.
{"formula": "ZnAlB", "space_group": "P3m1", "property": "orbital make-up of the electronic states", "method": {"name": "r²SCAN, with Löwdin's projections of the states", "program": "our DFT code", "known_error": "In our tests on 61 crystals, our DFT code and VASP agreed within 0.05 eV on a centre and 1 point on a share nine times in ten, but another choice of orbitals often changes a share by 10 to 60% of itself, and typically moves a centre by 0.1 eV, or by 0.3 for an early metal's d and 0.7 for a metal's p."}, "notes": ["Our DFT code projects the states on free atoms' orbitals, made orthogonal by Löwdin's method, and our own script averages over energy, so counts and shares are approximate.", "A shell's centre is the mean energy of the middle 80% of its filled states, over all its element's atoms, and its marks are the means around their 10% and 90% points. Its count includes its share of the bonds, so a formally empty shell has one too.", "In our tests against measurement (in arXiv:1505.05245 and arXiv:2007.11150), r²SCAN put the d states of Zn and Cd 1.6 to 3.2 eV too high.", "Energies are from the Fermi level, and states are counted down to −17 eV. A shell may have gaps between its marks, so its centre is a mean and needn't be a level. Weight in a distant band can pull a mark far out, and the centre too.", "Densities of states are of both spins, and are converged to about 5%, except beside narrow peaks and in dips. Those at the Fermi level are averaged over about 0.1 eV, so beside a steep edge they take in its tail."], "caution": "Some of these results are doubtful; see the notes after them.", "structure": {"cell": {"a": 2.993, "c": 9.545}, "sites": [["Zn", "1a", 0, 0, 0], ["Zn", "1b", "1/3", "2/3", 0.2064], ["Al", "1a", 0, 0, 0.4228], ["Al", "1c", "2/3", "1/3", 0.7882], ["B", "1b", "1/3", "2/3", 0.5945], ["B", "1c", "2/3", "1/3", 0.5711]], "relaxed_in": "r²SCAN", "starting_structure": "a calculated one from the Alexandria database"}, "values": {"filled_shells": {"Zn 3d": {"electrons_per_atom": 10.0, "centre_eV": -7.83, "lower_mark_eV": -8.4, "upper_mark_eV": -7.4}, "Al 3p": {"electrons_per_atom": 2.2, "centre_eV": -4.96, "lower_mark_eV": -10.6, "upper_mark_eV": -1.0}, "B 2p": {"electrons_per_atom": 2.7, "centre_eV": -5.12, "lower_mark_eV": -10.4, "upper_mark_eV": -1.3}}, "states_at_the_fermi_level_per_eV_per_atom": 0.18, "mean_states_per_eV_per_atom_in_ranges_from_the_fermi_level": {"−1.5 to 0 eV": 0.26, "−0.3 to 0 eV": 0.23, "0 to 0.3 eV": 0.16, "0 to 1.5 eV": 0.2}, "shares_at_the_fermi_level_percent": {"Al 3p": 31, "B 2p": 18, "Zn 3d": 1, "the rest": 49}, "states_at_the_fermi_level_per_eV_per_atom_of_its_element": {"Zn 3d": 0.008, "Al 3p": 0.17, "B 2p": 0.1}}, "ground_state": {"method": "r²SCAN", "program": "our DFT code", "energy_above_hull_meV_per_atom": 68, "magnetic_order": "none"}, "notes_on_the_results": {"notes": ["Within 1.5 eV of the Fermi level the density of states, per eV and atom and averaged over about 0.1 eV, is highest (0.31) at −1.45 eV. Within 1.5 eV of the Fermi level it is lowest (0.16) at +0.15 eV.", "The rest of the states lies in shells that aren't named, such as most elements' outer s, or in no orbital, as between the atoms. At the Fermi level it is so large that the named shells are a poor description. Most metals' empty p shells aren't projected on, so their neighbours' counts and shares take in part of that weight.", "The remaining notes are on the crystal's structure and ground state.", "The crystal's relaxation began in space group Cm with 6 atoms in the primitive cell, and ended within 0.03 Å of the higher symmetry of space group P3m1."]}, "run_times": {"this_property": ["Our DFT code, r²SCAN single point with density of states (6 atoms, 784 k-points, 4,375-point k-mesh for the density of states): 29 s on 16 vCPUs (Intel Xeon)."]}}